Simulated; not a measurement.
{"material": "monolayer GaSe on Ti₃C₂Cl₂", "family": "contacts to monolayer semiconductors", "design": {"channel": "GaSe", "contact": "Ti3C2Cl2", "face": null}, "system": "monolayer GaSe on Ti₃C₂Cl₂", "channel": "GaSe", "contact": "Ti₃C₂Cl₂", "contact_structure": "chlorine-ended MXene", "contact_face": "(0001)", "method": "One unstrained sheet on a slab of the contact, relaxed in r²SCAN+rVV10 by our DFT code, with 0.1 eV of Gaussian smearing, from a structure that the learned potential PET-MAD had chosen and relaxed. The free sheet's HSE06 band edges, with spin–orbit shifts from r²SCAN in VASP, are placed by the electrostatic potential at the sheet's innermost atoms. The values are the cells' weighted mean.", "check_against_measurements": {"summary": "Against published spectra of 18 monolayers on clean conductors (such as those of Bruix et al.), hole barriers were 0.20 eV off (root mean square, and 0.64 at worst), and the change from one channel to another 0.13 eV off, while three monolayer transistors' electron barriers (Xing et al. and Liu et al.) were 0.16 to 0.63 eV under the calculated ones. The change from one contact to another is much less sure: in those spectra it was 0.23 eV off, no better than predicting no change (0.20), and in devices, mostly of thicker flakes that were calculated as one sheet, it was 0.34 eV off against 0.42, a gain that rests on one laboratory's series, with only 5 of 14 large calculated changes measured at half their size or more. One more measured contact gave no result, as its relaxation didn't settle. A later comparison, with one spectrum each of MoSSe, WSSe, PtTe₂, phosphorene, arsenene and PbI₂ (such as that of Sakano et al.), was worse: their hole barriers were 0.38 eV off (0.73 for phosphorene), and a change of channel 0.41 eV, against 0.73 for predicting none. Beyond those, only the dichalcogenides of Mo and W, PtSe₂, InSe and GaSe were compared. The other properties, the metallic compounds and most of the other contacts weren't.", "properties": {"electron barrier": {"bar": "missed, with an error of 0.23 eV in a change of contact in spectra, against 0.20 for predicting no change, though it met the bar in devices and, over all the spectra, for a change of channel", "least_change_taken_as_resolved": "0.45 eV"}, "hole barrier": {"bar": "missed, with an error of 0.23 eV in a change of contact in spectra, against 0.20 for predicting no change, though it met the bar in devices and, over all the spectra, for a change of channel", "least_change_taken_as_resolved": "0.45 eV"}}, "failed": {"a barrier's change between two contacts, against spectra": "an error in a change of 0.23 eV, against a bar of 0.40 and 0.20 for predicting no change, though it beat that against devices"}}, "limits": "This is an ideal, clean and static contact to an undoped sheet, unlike a metal that is evaporated straight onto one. The free sheet's edges are moved rigidly, which leaves out the contact's screening of the gap and the mixing of their states. Barriers read from transistors can be far lower. Only pure Fe, Co and Ni have spin, and no charge density wave is looked for, though a contact's free top layer can relax into one. The sheet can shift one thin slab's work function by up to about 0.3 eV.", "definitions": "The electron barrier is the sheet's conduction edge less the Fermi level, and the hole barrier the Fermi level less its valence edge. The spacing is between the two facing planes of atoms. The work of separation parts the two without letting either relax.", "free_sheet": {"structure": "GaSe type", "lattice_A": [3.75, 3.75], "ionisation_energy_eV": 6.312, "electron_affinity_eV": 3.324}, "values": {"electron_barrier_eV": 1.25, "hole_barrier_eV": 1.738, "work_function_of_slab_underside_eV": 4.527, "vacuum_level_change_on_adding_sheet_eV": 0.053, "rigid_work_of_separation_J_per_m2": 0.225, "spacing_between_outer_planes_A": 3.457}, "cells": [{"contact_thickness": "1 layer", "contact_strains": [0.0235, 0.0235], "area_A2": 36.54, "weight": 0.414, "values": {"electron_barrier_eV": 1.398, "hole_barrier_eV": 1.59, "work_function_of_slab_underside_eV": 4.679, "vacuum_level_change_on_adding_sheet_eV": 0.048, "rigid_work_of_separation_J_per_m2": 0.218, "spacing_between_outer_planes_A": 3.456}, "largest_force_eV_per_A": 0.008, "structure_from_learned_potential": {"cell_A": [[-0.0, 6.496, 0.0], [-5.625, -3.248, 0.0], [0.0, 0.0, 30.113]], "symbols": ["Ga", "Ga", "Se", "Se", "Ga", "Ga", "Se", "Se", "Ga", "Ga", "Se", "Se", "Cl", "Cl", "Cl", "Cl", "Ti", "Ti", "Ti", "Ti", "C", "C", "C", "C", "Ti", "Ti", "Ti", "Ti", "C", "C", "C", "C", "Ti", "Ti", "Ti", "Ti", "Cl", "Cl", "Cl", "Cl"], "positions_A": [[-7.396, 2.251, 21.941], [-7.397, 2.251, 19.497], [-7.395, 4.416, 23.113], [-7.392, 4.416, 18.335], [-3.645, 2.25, 21.943], [-3.644, 2.248, 19.5], [-3.645, 4.417, 23.111], [-3.65, 4.414, 18.34], [-5.521, 5.5, 21.943], [-5.522, 5.502, 19.5], [-5.52, 7.666, 23.113], [-5.52, 7.668, 18.335], [-0.001, 3.237, 14.917], [-2.823, 1.627, 14.916], [0.0, -0.0, 14.924], [-2.804, -1.619, 14.912], [-4.688, 1.624, 13.234], [-1.874, 3.248, 13.231], [-4.687, -1.625, 13.233], [-1.873, 0.001, 13.233], [-3.75, -0.001, 12.222], [-0.937, 1.623, 12.221], [-3.75, 3.247, 12.221], [-0.937, 4.871, 12.221], [-0.001, 3.248, 10.958], [-2.814, 1.624, 10.958], [-0.001, 0.0, 10.958], [-2.813, -1.624, 10.958], [-4.688, 1.624, 9.696], [-1.875, 3.248, 9.696], [-4.688, -1.624, 9.696], [-1.875, 0.0, 9.696], [-3.75, 0.0, 8.678], [-0.938, 1.624, 8.678], [-3.75, 3.248, 8.678], [-0.938, 4.872, 8.678], [0.0, 3.248, 7.0], [-2.813, 1.624, 7.0], [0.0, 0.0, 7.0], [-2.813, -1.624, 7.0]]}, "structure_after_dft": {"cell_A": [[-0.0, 6.496, 0.0], [-5.625, -3.248, 0.0], [0.0, 0.0, 30.113]], "symbols": ["Ga", "Ga", "Se", "Se", "Ga", "Ga", "Se", "Se", "Ga", "Ga", "Se", "Se", "Cl", "Cl", "Cl", "Cl", "Ti", "Ti", "Ti", "Ti", "C", "C", "C", "C", "Ti", "Ti", "Ti", "Ti", "C", "C", "C", "C", "Ti", "Ti", "Ti", "Ti", "Cl", "Cl", "Cl", "Cl"], "positions_A": [[-7.397, 2.25, 21.938], [-7.397, 2.25, 19.506], [-7.397, 4.414, 23.1], [-7.394, 4.414, 18.346], [-3.646, 2.248, 21.939], [-3.646, 2.247, 19.508], [-3.647, 4.414, 23.096], [-3.651, 4.413, 18.352], [-5.524, 5.499, 21.939], [-5.524, 5.5, 19.508], [-5.522, 7.663, 23.1], [-5.521, 7.666, 18.345], [-0.0, 3.239, 14.89], [-2.821, 1.628, 14.89], [0.001, 0.001, 14.9], [-2.805, -1.619, 14.886], [-4.689, 1.624, 13.215], [-1.875, 3.248, 13.213], [-4.688, -1.625, 13.214], [-1.874, 0.001, 13.214], [-3.75, 0.0, 12.214], [-0.937, 1.624, 12.214], [-3.75, 3.247, 12.214], [-0.938, 4.872, 12.214], [0.0, 3.248, 10.954], [-2.813, 1.624, 10.954], [0.0, 0.0, 10.955], [-2.813, -1.624, 10.954], [-4.688, 1.624, 9.694], [-1.875, 3.248, 9.694], [-4.688, -1.624, 9.694], [-1.875, 0.0, 9.694], [-3.75, 0.0, 8.695], [-0.938, 1.624, 8.695], [-3.75, 3.248, 8.695], [-0.938, 4.872, 8.695], [0.0, 3.248, 7.016], [-2.813, 1.624, 7.016], [0.0, 0.0, 7.016], [-2.813, -1.624, 7.016]]}}, {"contact_thickness": "1 layer", "contact_strains": [-0.0166, -0.0166], "area_A2": 109.62, "weight": 0.586, "values": {"electron_barrier_eV": 1.146, "hole_barrier_eV": 1.842, "work_function_of_slab_underside_eV": 4.419, "vacuum_level_change_on_adding_sheet_eV": 0.056, "rigid_work_of_separation_J_per_m2": 0.23, "spacing_between_outer_planes_A": 3.458}, "largest_force_eV_per_A": 0.01, "structure_from_learned_potential": {"cell_A": [[11.251, 0.0, 0.0], [-5.625, 9.743, 0.0], [0.0, 0.0, 30.314]], "symbols": ["Ga", "Ga", "Se", "Se", "Ga", "Ga", "Se", "Se", "Ga", "Ga", "Se", "Se", "Ga", "Ga", "Se", "Se", "Ga", "Ga", "Se", "Se", "Ga", "Ga", "Se", "Se", "Ga", "Ga", "Se", "Se", "Ga", "Ga", "Se", "Se", "Ga", "Ga", "Se", "Se", "Cl", "Cl", "Cl", "Cl", "Cl", "Cl", "Cl", "Cl", "Cl", "Cl", "Cl", "Cl", "Cl", "Ti", "Ti", "Ti", "Ti", "Ti", "Ti", "Ti", "Ti", "Ti", "Ti", "Ti", "Ti", "Ti", "C", "C", "C", "C", "C", "C", "C", "C", "C", "C", "C", "C", "C", "Ti", "Ti", "Ti", "Ti", "Ti", "Ti", "Ti", "Ti", "Ti", "Ti", "Ti", "Ti", "Ti", "C", "C", "C", "C", "C", "C", "C", "C", "C", "C", "C", "C", "C", "Ti", "Ti", "Ti", "Ti", "Ti", "Ti", "Ti", "Ti", "Ti", "Ti", "Ti", "Ti", "Ti", "Cl", "Cl", "Cl", "Cl", "Cl", "Cl", "Cl", "Cl", "Cl", "Cl", "Cl", "Cl", "Cl"], "positions_A": [[5.694, 9.552, 22.144], [5.692, 9.552, 19.702], [5.694, 11.718, 23.314], [5.688, 11.713, 18.534], [3.818, 12.798, 22.141], [3.814, 12.797, 19.699], [3.817, 14.967, 23.306], [3.81, 14.97, 18.549], [1.939, 16.052, 22.141], [1.934, 16.057, 19.699], [1.946, 18.216, 23.314], [1.944, 18.224, 18.535], [9.445, 9.553, 22.14], [9.447, 9.557, 19.697], [9.448, 11.719, 23.31], [9.448, 11.719, 18.529], [7.569, 12.795, 22.141], [7.567, 12.79, 19.698], [7.57, 14.962, 23.31], [7.567, 14.953, 18.537], [5.696, 16.046, 22.142], [5.696, 16.044, 19.701], [5.697, 18.214, 23.307], [5.705, 18.214, 18.547], [13.2, 9.555, 22.142], [13.204, 9.556, 19.7], [13.194, 11.72, 23.314], [13.195, 11.718, 18.527], [11.321, 12.8, 22.138], [11.321, 12.801, 19.693], [11.319, 14.965, 23.311], [11.316, 14.968, 18.528], [9.443, 16.047, 22.14], [9.442, 16.043, 19.697], [9.445, 18.211, 23.314], [9.449, 18.208, 18.534], [-0.001, -0.003, 15.131], [3.024, 0.742, 15.125], [0.87, 3.004, 15.122], [-1.292, 5.246, 15.1], [-3.461, 7.483, 15.114], [6.051, 1.495, 15.125], [3.892, 3.751, 15.129], [1.726, 6.005, 15.107], [-0.442, 8.238, 15.102], [9.091, 2.25, 15.124], [6.929, 4.491, 15.123], [4.757, 6.745, 15.129], [2.586, 8.996, 15.123], [4.327, 8.495, 13.407], [-3.895, 9.243, 13.404], [-0.431, 1.749, 13.406], [8.655, 3.996, 13.399], [6.491, 6.244, 13.403], [4.758, 0.251, 13.4], [2.598, 2.5, 13.405], [0.435, 4.748, 13.395], [-1.732, 6.994, 13.392], [7.788, 1.0, 13.404], [5.625, 3.248, 13.405], [3.463, 5.498, 13.402], [1.298, 7.747, 13.395], [9.521, 0.499, 12.349], [1.299, 1.248, 12.348], [-0.864, 3.494, 12.344], [-3.031, 5.742, 12.342], [6.057, 7.993, 12.348], [4.327, 1.999, 12.347], [2.167, 4.246, 12.344], [0.002, 6.495, 12.338], [-2.166, 8.744, 12.342], [7.356, 2.746, 12.346], [5.193, 4.994, 12.347], [3.032, 7.245, 12.345], [0.865, 9.496, 12.344], [-0.001, 0.001, 11.061], [3.028, 0.752, 11.06], [0.866, 2.998, 11.059], [-1.299, 5.246, 11.057], [-3.464, 7.496, 11.059], [6.058, 1.502, 11.06], [3.895, 3.749, 11.06], [1.733, 5.998, 11.058], [-0.434, 8.248, 11.057], [9.087, 2.249, 11.06], [6.922, 4.497, 11.06], [4.76, 6.747, 11.06], [2.597, 8.997, 11.06], [4.327, 8.494, 9.776], [-3.894, 9.244, 9.776], [-0.433, 1.749, 9.776], [8.654, 3.997, 9.776], [6.491, 6.246, 9.776], [4.76, 0.25, 9.776], [2.596, 2.498, 9.776], [0.433, 4.747, 9.776], [-1.731, 6.995, 9.776], [7.789, 0.999, 9.776], [5.625, 3.248, 9.776], [3.462, 5.496, 9.776], [1.298, 7.745, 9.776], [9.52, 0.5, 8.714], [1.298, 1.249, 8.714], [-0.865, 3.498, 8.714], [-3.029, 5.746, 8.714], [6.058, 7.995, 8.714], [4.327, 1.999, 8.714], [2.164, 4.247, 8.714], [0.0, 6.496, 8.714], [-2.164, 8.744, 8.714], [7.356, 2.748, 8.714], [5.193, 4.997, 8.714], [3.029, 7.245, 8.714], [0.865, 9.494, 8.714], [0.0, 0.0, 7.0], [3.029, 0.75, 7.0], [0.865, 2.998, 7.0], [-1.298, 5.246, 7.0], [-3.462, 7.495, 7.0], [6.058, 1.499, 7.0], [3.894, 3.748, 7.0], [1.731, 5.996, 7.0], [-0.433, 8.244, 7.0], [9.087, 2.248, 7.0], [6.924, 4.497, 7.0], [4.76, 6.745, 7.0], [2.596, 8.994, 7.0]]}, "structure_after_dft": {"cell_A": [[11.251, 0.0, 0.0], [-5.625, 9.743, 0.0], [0.0, 0.0, 30.314]], "symbols": ["Ga", "Ga", "Se", "Se", "Ga", "Ga", "Se", "Se", "Ga", "Ga", "Se", "Se", "Ga", "Ga", "Se", "Se", "Ga", "Ga", "Se", "Se", "Ga", "Ga", "Se", "Se", "Ga", "Ga", "Se", "Se", "Ga", "Ga", "Se", "Se", "Ga", "Ga", "Se", "Se", "Cl", "Cl", "Cl", "Cl", "Cl", "Cl", "Cl", "Cl", "Cl", "Cl", "Cl", "Cl", "Cl", "Ti", "Ti", "Ti", "Ti", "Ti", "Ti", "Ti", "Ti", "Ti", "Ti", "Ti", "Ti", "Ti", "C", "C", "C", "C", "C", "C", "C", "C", "C", "C", "C", "C", "C", "Ti", "Ti", "Ti", "Ti", "Ti", "Ti", "Ti", "Ti", "Ti", "Ti", "Ti", "Ti", "Ti", "C", "C", "C", "C", "C", "C", "C", "C", "C", "C", "C", "C", "C", "Ti", "Ti", "Ti", "Ti", "Ti", "Ti", "Ti", "Ti", "Ti", "Ti", "Ti", "Ti", "Ti", "Cl", "Cl", "Cl", "Cl", "Cl", "Cl", "Cl", "Cl", "Cl", "Cl", "Cl", "Cl", "Cl"], "positions_A": [[5.692, 9.552, 22.133], [5.691, 9.553, 19.702], [5.691, 11.717, 23.294], [5.687, 11.714, 18.535], [3.816, 12.798, 22.132], [3.815, 12.796, 19.701], [3.814, 14.965, 23.288], [3.81, 14.968, 18.554], [1.938, 16.052, 22.131], [1.933, 16.055, 19.7], [1.944, 18.216, 23.292], [1.944, 18.223, 18.541], [9.445, 9.554, 22.131], [9.447, 9.557, 19.7], [9.446, 11.718, 23.29], [9.446, 11.718, 18.531], [7.567, 12.794, 22.13], [7.566, 12.789, 19.698], [7.569, 14.96, 23.289], [7.566, 14.955, 18.546], [5.693, 16.046, 22.134], [5.694, 16.044, 19.706], [5.696, 18.214, 23.288], [5.702, 18.212, 18.553], [13.199, 9.553, 22.132], [13.205, 9.554, 19.701], [13.191, 11.718, 23.292], [13.194, 11.717, 18.533], [11.319, 12.801, 22.126], [11.319, 12.802, 19.692], [11.316, 14.964, 23.29], [11.316, 14.968, 18.532], [9.442, 16.047, 22.13], [9.443, 16.046, 19.698], [9.444, 18.21, 23.294], [9.448, 18.21, 18.534], [0.001, -0.001, 15.093], [3.026, 0.745, 15.085], [0.87, 3.004, 15.083], [-1.291, 5.248, 15.065], [-3.459, 7.486, 15.076], [6.054, 1.497, 15.088], [3.894, 3.751, 15.09], [1.728, 6.005, 15.071], [-0.439, 8.242, 15.065], [9.092, 2.251, 15.087], [6.93, 4.494, 15.085], [4.759, 6.747, 15.089], [2.59, 8.997, 15.084], [4.327, 8.495, 13.372], [-3.894, 9.243, 13.37], [-0.432, 1.75, 13.371], [8.656, 3.997, 13.366], [6.491, 6.245, 13.369], [4.759, 0.25, 13.366], [2.597, 2.499, 13.37], [0.434, 4.748, 13.362], [-1.731, 6.995, 13.36], [7.788, 1.0, 13.371], [5.626, 3.248, 13.371], [3.462, 5.498, 13.369], [1.298, 7.746, 13.362], [9.52, 0.5, 12.333], [1.299, 1.25, 12.332], [-0.864, 3.496, 12.329], [-3.03, 5.744, 12.327], [6.057, 7.994, 12.332], [4.327, 2.0, 12.331], [2.166, 4.247, 12.329], [0.001, 6.496, 12.324], [-2.165, 8.746, 12.328], [7.356, 2.748, 12.331], [5.193, 4.996, 12.332], [3.031, 7.246, 12.33], [0.865, 9.496, 12.329], [-0.0, 0.0, 11.057], [3.029, 0.75, 11.056], [0.866, 2.997, 11.056], [-1.298, 5.246, 11.053], [-3.463, 7.495, 11.055], [6.058, 1.5, 11.056], [3.895, 3.748, 11.057], [1.732, 5.996, 11.054], [-0.433, 8.246, 11.054], [9.088, 2.248, 11.057], [6.923, 4.496, 11.056], [4.76, 6.746, 11.057], [2.597, 8.995, 11.056], [4.327, 8.494, 9.781], [-3.894, 9.244, 9.781], [-0.433, 1.749, 9.781], [8.654, 3.997, 9.781], [6.491, 6.246, 9.781], [4.76, 0.25, 9.781], [2.596, 2.498, 9.781], [0.433, 4.747, 9.781], [-1.731, 6.995, 9.781], [7.789, 0.999, 9.781], [5.625, 3.248, 9.781], [3.462, 5.496, 9.781], [1.298, 7.745, 9.781], [9.52, 0.5, 8.744], [1.298, 1.249, 8.744], [-0.865, 3.498, 8.744], [-3.029, 5.746, 8.744], [6.058, 7.995, 8.744], [4.327, 1.999, 8.744], [2.164, 4.247, 8.744], [0.0, 6.496, 8.744], [-2.164, 8.744, 8.744], [7.356, 2.748, 8.744], [5.193, 4.997, 8.744], [3.029, 7.245, 8.744], [0.865, 9.494, 8.744], [0.0, 0.0, 7.029], [3.029, 0.75, 7.029], [0.865, 2.998, 7.029], [-1.298, 5.246, 7.029], [-3.462, 7.495, 7.029], [6.058, 1.499, 7.029], [3.894, 3.748, 7.029], [1.731, 5.996, 7.029], [-0.433, 8.244, 7.029], [9.087, 2.248, 7.029], [6.924, 4.497, 7.029], [4.76, 6.745, 7.029], [2.596, 8.994, 7.029]]}}], "run_times": ["starting structure from the learned potential PET-MAD, 2 runs (40 to 127 atoms): 19 to 32 s each on 16 vCPUs (AMD EPYC).", "r²SCAN+rVV10 relaxation in our DFT code (40 atoms): 129 s on 16 vCPUs (AMD EPYC).", "r²SCAN+rVV10 single point in our DFT code (40 atoms): 78 s on 16 vCPUs (AMD EPYC).", "r²SCAN+rVV10 single points on the whole and its two parts in our DFT code (40 atoms): 60 s on 16 vCPUs (AMD EPYC).", "r²SCAN+rVV10 relaxation in our DFT code (127 atoms): 282 s on 60 vCPUs (AMD EPYC).", "r²SCAN+rVV10 single point in our DFT code (127 atoms): 439 s on 60 vCPUs (AMD EPYC).", "r²SCAN+rVV10 single points on the whole and its two parts in our DFT code (127 atoms): 268 s on 60 vCPUs (Intel Xeon)."]}